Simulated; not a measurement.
{"material": "LuZn12", "space_group": "I4/mmm (139)", "method": "Plane-wave PAW DFT in our DFT code, on a perfect, fully ordered crystal, which may really be disordered, or stable only at another pressure or temperature. The main method, r²SCAN, relaxed it at 0 K within its space group, and searched its primitive cell for a lower electronic or magnetic state. Its Fermi surface is in r²SCAN, PBEsol, LAK (the meta-GGA of Lebeda, Aschebrock and Kümmel), HSE06 and r²SCAN with spin–orbit coupling, all from that structure and any moments, with no further search. Spin–orbit coupling is left out unless it's named. The interpolated bands were cut into sheets at a row of energies, for a thermal mean at 295 K, and Chambers's formula was summed over the electrons' semiclassical orbits on them, without magnetic breakdown. Except in any section on phonons, the scattering isn't calculated. Every state is assumed to have either the same mean free path λ or the same relaxation time, whose size then cancels from the weak-field Hall coefficient. In r²SCAN, PBEsol, LAK, HSE06 and r²SCAN with spin–orbit coupling the sheets are the program's coarser ones, since the run with the usual ones failed. The Hall tensors for assumed scattering in r²SCAN, PBEsol, LAK, HSE06 and r²SCAN with spin–orbit coupling, at 295 K, and any bands' parts of them, come instead from further runs, in which our own code summed the weak-field limit of Chambers's formula over the sheets' triangles, with no orbits. Those sheets were cut at the usual accuracy, though in r²SCAN, PBEsol, LAK, HSE06 and r²SCAN with spin–orbit coupling without the program's optional refinement.", "definitions": "The Hall tensor R is that of E = (R B) × J, and is negative for electrons. Its mean is a third of its trace. The Hall density is 1/|eR|, from that mean, and counts the carriers only for a single round pocket. ρλ is the resistivity times an equal path, and its mean is that of the mean conductivity. The Hall mobility is the size of the mean R over the mean resistivity, so in an anisotropic metal it mixes directions. It's left out where the anisotropy is extreme, or puts it above the mobility for every choice of axes. The ballistic conductance is per area of the named plane. x lies along a, y in the plane of a and b, and z at right angles to both.", "tests": "Our tests, as shares of a Hall tensor's largest component (or of 0.5e-10 m³/C, if that is more), for assumed scattering: in the main method, finer meshes and sheets moved about 4,000 metals' tensors at 0 K by a median 0.3%, about one in 100 by over 10%, and the worst by 56%. Our own sum over the triangles stands in for the orbits where the usual sheets failed, where ρλ differs over tenfold between directions, or where the tensors at 0 and 295 K lie very far apart. In PBEsol, VASP with BoltzTraP2 repeated 131 cells of up to 8 atoms within a median 2.5% for equal paths and 5% for equal times, though a tenth were over about 20% off, and the worst 73%. The finer settings moved the mean transverse magnetoresistance at 100 T nm by a median 0.3% of itself and up to 20%, where it's over 0.001%. HSE06's k-mesh is twice as coarse as the others', and neither it nor the phonons' meshes were tested.", "lab_check": "Our Hall coefficients missed their lab check, which was fixed beforehand for equal paths. In 15 nonmagnetic compounds at room temperature, two of them silicides and none an aluminide, the main method's differed from the measured ones by a median 59%, with one sign wrong, and 5 of 14 elements' signs were wrong too. For equal times the compounds' differed by 57%, with no sign wrong. With the phonons' own scattering they differed by 39%, with no sign wrong, in the 14 that gave a value. Most of the measurements are of films or were read off figures, and three doubtful ones were left out. Other studies of three of our worst misses, which we looked for only afterwards, differ from those used by up to tenfold and lie nearer to ours, so these figures may overstate our errors up to twofold.", "series": ["The Lu–Zn system: Hall coefficients", "Crystals in I4/mmm with 4+4+4 Zn and 1 X in the primitive cell: Hall coefficients"], "doubts": ["Some of these results are doubtful; see the notes after them."], "with_the_phonons'_scattering": "Its phonons weren't calculated, so its stability is unchecked too.", "Hall_coefficient_at_295_K_for_assumed_scattering_1e-10_m3_C": {"r²SCAN": {"equal_mean_free_paths": {"field along a": -0.679, "field along c": 4.26, "mean": 0.968}, "equal_relaxation_times": {"field along a": -2.33, "field along c": 1.15, "mean": -1.17}}, "PBEsol": {"equal_mean_free_paths": {"field along a": -0.742, "field along c": 3.34, "mean": 0.619}, "equal_relaxation_times": {"field along a": -2.04, "field along c": 1.16, "mean": -0.976}}, "LAK": {"equal_mean_free_paths": {"field along a": -0.845, "field along c": 4.32, "mean": 0.875}, "equal_relaxation_times": {"field along a": -2.57, "field along c": 1.38, "mean": -1.25}}, "HSE06": {"equal_mean_free_paths": {"field along a": -0.847, "field along c": 4.31, "mean": 0.873}, "equal_relaxation_times": {"field along a": -2.45, "field along c": 1.25, "mean": -1.22}}, "r²SCAN with spin–orbit coupling": {"equal_mean_free_paths": {"field along a": -0.689, "field along c": 4.26, "mean": 0.961}, "equal_relaxation_times": {"field along a": -2.35, "field along c": 1.13, "mean": -1.19}}}, "its_mean_for_equal_paths": {"sign": "All 5 methods with a value have it positive, though they share that assumption.", "range_across_methods_1e-10_m3_C": 0.349, "as_percent_of_their_mean_size": 41.0, "equal_times_give_the_opposite_sign_in": ["r²SCAN", "PBEsol", "LAK", "HSE06", "r²SCAN with spin–orbit coupling"]}, "by_band_in_r²SCAN_for_equal_paths": {"about": "The bands near the Fermi level, upwards in energy, but for those with next to no part. Two that a screw axis sticks together on a face of the zone count as one.", "bands": [{"percent_of_the_conductivity": 19.6, "part_of_the_mean_Hall_coefficient_1e-10_m3_C": 2.91}, {"percent_of_the_conductivity": 48.2, "part_of_the_mean_Hall_coefficient_1e-10_m3_C": 2.69}, {"percent_of_the_conductivity": 26.2, "part_of_the_mean_Hall_coefficient_1e-10_m3_C": -3.92}, {"percent_of_the_conductivity": 6.1, "part_of_the_mean_Hall_coefficient_1e-10_m3_C": -0.716}]}, "magnetoresistance": {"about": "The rise of the resistivity in a field, in % and to no finer than 0.001, for equal paths. It depends only on the field times the path. A mean is over fields and currents along x, y and z. These values have no lab check.", "transverse_mean": {"r²SCAN": {"100 T nm": 3.1, "1000 T nm": 74.0}, "PBEsol": {"100 T nm": 3.2, "1000 T nm": 76.0}, "LAK": {"100 T nm": 3.0, "1000 T nm": 74.0}, "HSE06": {"100 T nm": 3.1, "1000 T nm": 75.0}, "r²SCAN with spin–orbit coupling": {"100 T nm": 3.0, "1000 T nm": 74.0}}, "longitudinal_mean": {"r²SCAN": {"100 T nm": 1.9, "1000 T nm": 31.0}, "PBEsol": {"100 T nm": 2.0, "1000 T nm": 32.0}, "LAK": {"100 T nm": 1.9, "1000 T nm": 31.0}, "HSE06": {"100 T nm": 1.9, "1000 T nm": 32.0}, "r²SCAN with spin–orbit coupling": {"100 T nm": 1.9, "1000 T nm": 31.0}}, "in_r²SCAN_at_100_T_nm": {"field along x": {"current along x": 2.7, "current along y": 4.0, "current along z": 2.4}, "field along y": {"current along x": 4.0, "current along y": 2.7, "current along z": 2.4}, "field along z": {"current along x": 2.8, "current along y": 2.8, "current along z": 0.36}}}, "Fermi_surface": {"r²SCAN": {"rho_lambda_1e-16_ohm_m2": {"along a": 19.6, "along c": 11.0, "mean": 15.5}, "mean_speed_1e5_m_s": 11.2, "ballistic_conductance_1e15_S_m2": {"(001)": 0.599, "(100)": 0.394, "(110)": 0.413, "(101)": 0.557, "(111)": 0.53}}, "PBEsol": {"rho_lambda_1e-16_ohm_m2": {"along a": 18.9, "along c": 11.1, "mean": 15.3}, "mean_speed_1e5_m_s": 10.6, "ballistic_conductance_1e15_S_m2": {"(001)": 0.598, "(100)": 0.407, "(110)": 0.423, "(101)": 0.558, "(111)": 0.534}}, "LAK": {"rho_lambda_1e-16_ohm_m2": {"along a": 20.3, "along c": 10.9, "mean": 15.7}, "mean_speed_1e5_m_s": 11.3, "ballistic_conductance_1e15_S_m2": {"(001)": 0.599, "(100)": 0.382, "(110)": 0.403, "(101)": 0.555, "(111)": 0.527}}, "HSE06": {"rho_lambda_1e-16_ohm_m2": {"along a": 20.0, "along c": 10.9, "mean": 15.6}, "mean_speed_1e5_m_s": 12.3, "ballistic_conductance_1e15_S_m2": {"(001)": 0.6, "(100)": 0.388, "(110)": 0.407, "(101)": 0.557, "(111)": 0.529}}, "r²SCAN with spin–orbit coupling": {"rho_lambda_1e-16_ohm_m2": {"along a": 19.7, "along c": 11.0, "mean": 15.6}, "mean_speed_1e5_m_s": 11.2, "ballistic_conductance_1e15_S_m2": {"(001)": 0.598, "(100)": 0.393, "(110)": 0.412, "(101)": 0.556, "(111)": 0.529}}}, "at_0_K": {"Hall_coefficient_1e-10_m3_C": {"r²SCAN": {"equal_mean_free_paths": {"field along a": -0.585, "field along c": 4.54, "mean": 1.12}, "equal_relaxation_times": {"field along a": -2.3, "field along c": 1.19, "mean": -1.14}}}, "largest_change_of_a_component_with_finer_meshes_and_sheets_in_r²SCAN": {"equal_mean_free_paths": {"1e-10_m3_C": 0.001, "percent_of_the_largest_component": 0.0}, "equal_relaxation_times": {"1e-10_m3_C": 0.002, "percent_of_the_largest_component": 0.1}}}, "copper_calculated_likewise": {"Hall_coefficient_at_295_K_1e-10_m3_C": {"with_the_phonons'_scattering": {"r²SCAN": -0.399, "PBEsol": -0.389, "RPBE": -0.477}, "equal_mean_free_paths": {"r²SCAN": -0.357, "PBEsol": -0.358, "LAK": -0.35, "HSE06": -0.375}, "equal_relaxation_times": {"r²SCAN": -0.452, "PBEsol": -0.453, "LAK": -0.444, "HSE06": -0.472}}, "transverse_magnetoresistance_at_100_T_nm_percent": {"r²SCAN": 0.027, "PBEsol": 0.027, "LAK": 0.027, "HSE06": 0.028}}, "structure_in_r²SCAN": {"conventional_cell": {"lengths_A": [8.6982, 8.6982, 5.1126], "angles_deg": [90.0, 90.0, 90.0]}, "primitive_vectors_A": [[-4.3491, 4.3491, 2.5563], [4.3491, -4.3491, 2.5563], [4.3491, 4.3491, -2.5563]], "fractional_sites": [["Lu", 0.0, 0.0, 0.0], ["Zn", 0.5, 0.5, 0.5], ["Zn", 0.0, 0.0, 0.5], ["Zn", 0.5, 0.0, 0.0], ["Zn", 0.0, 0.5, 0.0], ["Zn", 0.0, 0.3532, 0.3532], ["Zn", 0.0, 0.6468, 0.6468], ["Zn", 0.3532, 0.0, 0.3532], ["Zn", 0.6468, 0.0, 0.6468], ["Zn", 0.5, 0.2841, 0.7841], ["Zn", 0.5, 0.7159, 0.2159], ["Zn", 0.2841, 0.5, 0.7841], ["Zn", 0.7159, 0.5, 0.2159]]}, "notes_on_the_results": {"doubts": ["The mean Hall coefficient's sign depends on the scattering: r²SCAN's for equal paths is the opposite of that for equal times, and so may be wrong.", "In r²SCAN its bands' parts of the mean Hall coefficient for equal paths nearly cancel, so unequal scattering could change even its sign."]}, "run_times": ["r²SCAN relaxation of the crystal, with a search for lower electronic states, in our DFT code (13 atoms): 481 s on 32 vCPUs (Intel Xeon).", "r²SCAN Fermi sheets at 295 K, with their orbits in a magnetic field, in our DFT code, in which at least one calculation stopped for want of memory: 300 s on 16 vCPUs (Intel Xeon).", "r²SCAN Fermi sheets at 295 K, with their orbits in a magnetic field, in our DFT code (13 atoms): 117 s on 16 vCPUs (Intel Xeon).", "r²SCAN Fermi sheets at 0 K, with their orbits in a magnetic field, in our DFT code, 2 runs (13 atoms): 92 to 141 s each on 16 vCPUs (Intel Xeon).", "PBEsol Fermi sheets at 295 K, with their orbits in a magnetic field, in our DFT code, in which at least one calculation stopped for want of memory: 205 s on 16 vCPUs (Intel Xeon).", "PBEsol Fermi sheets at 295 K, with their orbits in a magnetic field, in our DFT code (13 atoms): 114 s on 16 vCPUs (Intel Xeon).", "LAK Fermi sheets at 295 K, with their orbits in a magnetic field, in our DFT code, in which at least one calculation stopped for want of memory: 187 s on 16 vCPUs (AMD EPYC).", "LAK Fermi sheets at 295 K, with their orbits in a magnetic field, in our DFT code (13 atoms): 96 s on 16 vCPUs (Intel Xeon).", "HSE06 Fermi sheets at 295 K, with their orbits in a magnetic field, in our DFT code, in which at least one calculation stopped for want of memory: 517 s on 16 vCPUs (AMD EPYC 9755).", "HSE06 Fermi sheets at 295 K, with their orbits in a magnetic field, in our DFT code (13 atoms): 186 s on 16 vCPUs (Intel Xeon).", "r²SCAN with spin–orbit coupling Fermi sheets at 295 K, with their orbits in a magnetic field, in our DFT code, in which at least one calculation stopped for want of memory: 384 s on 16 vCPUs (AMD EPYC 9R45).", "r²SCAN with spin–orbit coupling Fermi sheets at 295 K, with their orbits in a magnetic field, in our DFT code (13 atoms): 246 s on 16 vCPUs (Intel Xeon).", "r²SCAN Fermi sheets at 295 K, for the sum over their triangles, in our DFT code (13 atoms): 114 s on 16 vCPUs (Intel Xeon).", "PBEsol Fermi sheets at 295 K, for the sum over their triangles, in our DFT code (13 atoms): 55 s on 16 vCPUs (Intel Xeon).", "LAK Fermi sheets at 295 K, for the sum over their triangles, in our DFT code (13 atoms): 52 s on 16 vCPUs (AMD EPYC).", "HSE06 Fermi sheets at 295 K, for the sum over their triangles, in our DFT code (13 atoms): 120 s on 16 vCPUs (AMD EPYC).", "r²SCAN with spin–orbit coupling Fermi sheets at 295 K, for the sum over their triangles, in our DFT code (13 atoms): 149 s on 16 vCPUs (AMD EPYC)."]}